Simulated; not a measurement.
{"formula": "Mg4Au2Sn", "space_group": "R-3m", "property": "optical response and colour of a metal", "method": {"name": "r²SCAN", "program": "dft", "known_error": "In our tests on 21 metals, its reflectance near 633 nm missed the measured one by 4 percentage points in the median, but by 19 to 28 in copper, TiN and AuAl₂, and in an earlier test by 38 in VN."}, "notes": ["The spectrum is that of independent particles, without local fields or spin–orbit coupling. The free electrons' damping isn't calculated, but taken as 0.1 eV. The transitions between bands are smeared by 0.1 eV, and their lifetimes, which would smooth peaks and dips, are left out.", "A reflectance is a flat surface's at normal incidence, and the colour is that of its mirror reflection in daylight. They and ε are means over polarisations. The film is free-standing and has that mean ε, and the sunlight is AM1.5G. The sphere is far smaller than the wavelength, and a value for a range is a mean over photon energy. The dip is the lowest clear local minimum from 390 to 750 nm, and its place is only rough.", "r²SCAN puts the filled d bands of Au too high, so any transitions from them begin too low, in a true metal by some tenths of an eV.", "The lowest plasmon is taken as the first energy at which ε₁ rises through zero with an ε₂ under 2, or under 5 if that zero is sharp. The strongest peak of energy loss can lie far higher. Over 8 eV ε₁ often grazes zero, so the plasmon can be many eV wide, and another zero could have counted. Its energy hasn't been tested against measurement."], "structure": {"cell": {"a": 4.632, "c": 23.598}, "sites": [["Mg", "6c", 0, 0, 0.1308], ["Mg", "6c", 0, 0, 0.3889], ["Au", "6c", 0, 0, 0.2446], ["Sn", "3a", 0, 0, 0]], "relaxed_in": "r²SCAN", "starting_structure": "a calculated one from the Alexandria database"}, "values": {"unscreened_plasma_energy_of_free_electrons_eV": 5.53, "least_unscreened_plasma_energy_over_polarisations_eV": 5.09, "polarisation_of_plasmon_and_onset": "across c", "lowest_plasmon_eV": 10.87, "interband_onset_eV": null, "reflectance_percent": {"450 nm": 76, "550 nm": 76, "633 nm": 69, "650 nm": 69}, "permittivity_at_633_nm": {"ε1": -14, "ε2": 27}, "dip_in_reflectance": {"wavelength_nm": 650, "reflectance_percent": 69}, "interband_ε2": {"0.5 eV": 66, "0.75 eV": 78, "1 eV": 47, "1.25 eV": 44, "1.5 eV": 32, "2 eV": 27, "3 eV": 6.9, "5 eV": 3.5}, "plasmonic_quality_−ε1/ε2_at_633_nm": 0.52, "colour_CIELAB": {"L*": 89, "a*": -3, "b*": -1, "C*": 4}, "sunlight_absorbed_by_an_opaque_piece_percent": 26, "daylight_through_a_10_nm_film_percent": 16, "width_of_hyperbolic_range_eV": 0.0, "absorption_of_a_small_sphere_in_water_um2_per_um3": {"400 to 700 nm": 12, "700 to 1350 nm": 3.3}, "mean_interband_ε2_from_800_to_2500_nm": 54}, "ground_state": {"method": "r²SCAN", "program": "dft", "energy_above_hull_meV_per_atom": 80, "magnetic_order": "none"}, "notes_on_the_results": {"notes": ["The free electrons' plasma energy is 5.53 eV (5.7 across c and 5.1 along c). The plasmon is given for light polarised across c, where the crystal conducts best. With the transitions between bands, the lowest plasmon lies at 10.87 eV, where that polarisation's ε₁ rises through zero and ε₂, with the free electrons' part, is 0.92.", "Up to 8 eV, the mean ε₂ of the transitions between bands has a local peak of 85 at 0.7 eV. For light polarised across c, the ε₂ of the transitions between bands is already over 1 at 0.3 eV, the lowest energy that is looked at, so no onset is given. A clear window, in which it stays under 1 just above the plasmon, is looked for only where the plasmon lies under 5 eV.", "At 633 nm, depending on the polarisation, it reflects 68% across c and 72% along c, a contrast of 4 points.", "The absorption of a small sphere of it in water has no strong, clear peak between 0.5 and 5 eV, but rises to 151 μm² per μm³ by 5 eV. The sphere's plasmon needs ε₁ near −3.5 and a small ε₂."]}, "run_times": {"this_property": ["r²SCAN single point with independent-particle optics (7 atoms, 500 k-points, 90 bands, k·p interpolation between the k-points): 63 s on 4 vCPUs (AMD EPYC)."]}}